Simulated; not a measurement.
{"formula": "BaFe(AsO4)2", "space_group": "C2/m", "property": "refractive index and optical absorption", "method": {"name": "r²SCAN+U by independent particles, moved to HSE06's gap, without excitons, local fields, phonons or spin–orbit coupling", "program": "dft", "known_error": "We have no test on magnets, and in our tests on 54 other crystals with direct gaps over 1.2 eV, it missed the refractive index measured below the gap by 3% on average."}, "notes": ["The onsets share the error of HSE06's gap. In our tests on 44 magnetic insulators of 3d metals, HSE06 missed the measured gap, mostly an edge of absorption, by 0.7 eV on average, and was usually too wide.", "The remaining notes are on the crystal's structure and ground state.", "In our tests on oxides, the gap in r²SCAN with a U missed measured ones by 0.5 eV on average, and was about as often too wide as too narrow.", "r²SCAN+U can choose the wrong magnetic order, or give one to a crystal that really has none."], "caution": "Some of these results are doubtful; see the notes after them.", "values": {"refractive_index_at_long_wavelengths": 2.11, "electronic_permittivity": 4.45, "refractive_index_at_589_nm": 2.54, "refractive_index_at_589_nm_by_polarisation": {"at 3° from b": 2.32, "at 38° from a": 2.57, "at 45° from c": 2.72}, "birefringence_at_long_wavelengths": 0.218, "birefringence_at_589_nm": 0.4, "abbe_number": null, "onset_of_direct_absorption_at_1_per_μm_eV": 1.73, "onset_above_band_gap_eV": 0.04, "onset_of_direct_absorption_at_10_per_μm_eV": 2.24, "direct_absorption_at_589_nm_per_μm": 1.9, "efficiency_of_an_ideal_solar_cell_0.5_μm_thick_by_direct_absorption_percent": 25.1}, "structure": {"cell": {"a": 7.966, "b": 5.458, "c": 7.868, "beta": 96.43}, "sites": [["Ba", "2a", 0, 0, 0], ["Fe", "2c", 0, 0, 0.5], ["As", "4i", 0.3781, 0, 0.7026], ["O", "4i", 0.2302, 0, 0.5268], ["O", "4i", 0.3148, 0, 0.8967], ["O", "8j", 0.0009, 0.247, 0.3134]], "relaxed_in": "r²SCAN+U (U = 2.5 eV on Fe)", "starting_structure": "a calculated one, made by putting other elements into a structure from the Materials Project or the Crystallography Open Database and relaxing it with the learned potential PET-OMat"}, "ground_state": {"method": "r²SCAN+U", "program": "dft", "energy_above_hull_meV_per_atom": 65, "magnetic_order": "antiferromagnetic"}, "notes_on_the_results": {"notes": ["Every transition is moved up by 1.09 eV, which makes the least direct gap 1.73 eV, as in HSE06. The band gap in HSE06 is 1.69 eV, and without phonons nothing is absorbed between the two.", "The transition across r²SCAN+U's least direct gap is forbidden or nearly so: its Kane energy 2|p|²/m is under 0.01 eV. No transition at that point up to 3.0 eV higher has a mean Kane energy of 1 eV.", "The polarisations' onsets lie close together: their spread, from where one reaches 1 per μm to where all do, is 0.02 eV.", "Up to 9 eV, the mean ε₂, smoothed, has 5 peaks, of which the lowest in energy and the most prominent are 0.65 at 1.8 eV, 3.1 at 2.9 eV, 3.4 at 4.0 eV and 2.1 at 5.1 eV.", "Light of 589 nm lies above the direct gap, so the index there is the real part of a complex one, which we haven't tested and which can change fast with the wavelength. The mean index rises by 0.1194 from 656 to 486 nm, for an Abbe number of 13.0, which doesn't count, since the crystal absorbs at or near those wavelengths.", "Sunlight (AM1.5G) offers 22.6 mA/cm² above the band gap of 1.69 eV, of which a film 500 nm thick on a mirror, with no reflection at its front, absorbs 19.6. With only the radiative loss of a perfect absorber with that gap, a film's efficiency would be 25.1%. That is as uncertain as the absorption near the edge.", "The shift exceeds the gap that it corrects, so the strength of the absorption near the edge is uncertain. Where that absorption is strong, the index is uncertain too, even at long wavelengths. In a magnet one shift for all transitions is crude, and those within an ion's own shell, which colour many such crystals, are missing."]}, "run_times": {"this_property": ["HSE06 single point with band energies (24 atoms, 30 k-points, bands at 11 k-points, spin-polarised): 1.9 min on 16 vCPUs (AMD EPYC).", "r²SCAN+U single point with independent-particle optics, 2 runs (24 atoms, 120 k-points, spin-polarised): 52 s (1 k-point for the optics, 51 empty bands) and 47 min (93 empty bands) on 16 vCPUs (AMD EPYC).", "Together these used 13 vCPU-hours."]}}